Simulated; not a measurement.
{"series": "A surface atom takes its neighbour's end group and leaves with two (the surface: Si(100)-(2×1), with one F on each dimer atom; the site: 1; the atom's end groups: F; the atom's bonds to the solid: 3; the group that moves: F)", "what_changes": "the strain, in %", "about": "These values are gathered from the members' own records, and the series may have further members that aren't given here. A pair of members is compared in the methods that have both. The methods disagree on it if two put it in opposite orders, each by more than any stated margin, and it's otherwise too close to tell if one is within that margin. Signs are counted likewise. A percentage is null where the mean size is within the margin. Agreement between methods doesn't show that they're right.", "quantities": [{"quantity": "the largest rise on the whole way from the reactants to the products, any desorption included, in eV", "methods_and_checks": ["Plane-wave PAW DFT on slabs in VASP 6.6.1, with no zero-point terms. A learned potential proposed the structures, r²SCAN+rVV10 converged them, and any other method is a single point on those. Against seven measured activation energies of eliminations from silanes, halodisilanes and germanes in the gas, r²SCAN+rVV10 with zero-point terms was off by 0.18 eV on average (8%), and missed our mark on the changes between like reactions (0.28 eV off, or about 100% of their mean size). On those molecules ωB97M-V (7%) and CCSD(T) (5%) met our marks. Taking SiF₂, SiCl₂, GeCl₂ or GeBr₂ out of a whole dimer on a perfect (100) terrace needed about twice the energy that their measured desorption temperatures imply (2.1 eV or 93% more, for an assumed prefactor of 10¹⁴ per second), which missed our mark, so a real face probably loses them by another route. These checks, and any counts of repeated searches, are from calculations in our DFT code, another code. The quickest 26 of 28 steps that were searched afresh in both codes had the same sort of outcome, though in one a search found only a part of the path. Their r²SCAN+rVV10 barriers and other energies differed by a mean 0.018 eV (under 2%), and by at most 0.05 eV but for two reaction energies (0.13 and 0.28 eV), whose searches probably found different products. The other 2 weren't compared. RPBE has no dispersion term, so can put a state that dispersion binds, as it does a large adsorbed molecule, far too high. The methods' agreement is therefore also counted without it."], "members": [{"member": "-2", "note": "Its own record lists a doubt.", "r²SCAN+rVV10": 4.51, "HSE06-D3(BJ)": 4.58, "rev-vdW-DF2": 3.74, "RPBE": 3.27}, {"member": "2", "note": "Its own record lists a doubt.", "r²SCAN+rVV10": 5.2, "HSE06-D3(BJ)": 5.23, "rev-vdW-DF2": 4.62, "RPBE": 4.38}], "agreement": {"margin": 0.03, "all methods but RPBE": {"on_each_member's_sign": {"agree": 2, "disagree": 0}, "on_each_pair's_order": {"agree": 1, "disagree": 0}}, "all methods": {"on_each_member's_sign": {"agree": 2, "disagree": 0}, "on_each_pair's_order": {"agree": 1, "disagree": 0}}, "HSE06-D3(BJ) against r²SCAN+rVV10": {"on_each_member's_sign": {"agree": 2, "disagree": 0}, "on_each_pair's_order": {"agree": 1, "disagree": 0}, "mean_difference": 0.05, "mean_absolute_difference_as_percent_of_the_mean_size": 1.0, "mean_absolute_difference_in_changes_between_members_as_percent_of_their_mean_size": 5.8}, "rev-vdW-DF2 against r²SCAN+rVV10": {"on_each_member's_sign": {"agree": 2, "disagree": 0}, "on_each_pair's_order": {"agree": 1, "disagree": 0}, "mean_difference": -0.675, "mean_absolute_difference_as_percent_of_the_mean_size": 13.9, "mean_absolute_difference_in_changes_between_members_as_percent_of_their_mean_size": 27.5}, "RPBE against r²SCAN+rVV10": {"on_each_member's_sign": {"agree": 2, "disagree": 0}, "on_each_pair's_order": {"agree": 1, "disagree": 0}, "mean_difference": -1.03, "mean_absolute_difference_as_percent_of_the_mean_size": 21.2, "mean_absolute_difference_in_changes_between_members_as_percent_of_their_mean_size": 60.9}}}, {"quantity": "the reaction energy, in eV", "methods_and_checks": ["Plane-wave PAW DFT on slabs in VASP 6.6.1, with no zero-point terms. A learned potential proposed the structures, r²SCAN+rVV10 converged them, and any other method is a single point on those. Against seven measured activation energies of eliminations from silanes, halodisilanes and germanes in the gas, r²SCAN+rVV10 with zero-point terms was off by 0.18 eV on average (8%), and missed our mark on the changes between like reactions (0.28 eV off, or about 100% of their mean size). On those molecules ωB97M-V (7%) and CCSD(T) (5%) met our marks. Taking SiF₂, SiCl₂, GeCl₂ or GeBr₂ out of a whole dimer on a perfect (100) terrace needed about twice the energy that their measured desorption temperatures imply (2.1 eV or 93% more, for an assumed prefactor of 10¹⁴ per second), which missed our mark, so a real face probably loses them by another route. These checks, and any counts of repeated searches, are from calculations in our DFT code, another code. The quickest 26 of 28 steps that were searched afresh in both codes had the same sort of outcome, though in one a search found only a part of the path. Their r²SCAN+rVV10 barriers and other energies differed by a mean 0.018 eV (under 2%), and by at most 0.05 eV but for two reaction energies (0.13 and 0.28 eV), whose searches probably found different products. The other 2 weren't compared. RPBE has no dispersion term, so can put a state that dispersion binds, as it does a large adsorbed molecule, far too high. The methods' agreement is therefore also counted without it."], "members": [{"member": "-2", "note": "Its own record lists a doubt.", "r²SCAN+rVV10": 4.51, "HSE06-D3(BJ)": 4.58, "rev-vdW-DF2": 3.74, "RPBE": 3.27}, {"member": "2", "note": "Its own record lists a doubt.", "r²SCAN+rVV10": 5.2, "HSE06-D3(BJ)": 5.23, "rev-vdW-DF2": 4.62, "RPBE": 4.2}], "agreement": {"margin": 0.03, "all methods but RPBE": {"on_each_member's_sign": {"agree": 2, "disagree": 0}, "on_each_pair's_order": {"agree": 1, "disagree": 0}}, "all methods": {"on_each_member's_sign": {"agree": 2, "disagree": 0}, "on_each_pair's_order": {"agree": 1, "disagree": 0}}, "HSE06-D3(BJ) against r²SCAN+rVV10": {"on_each_member's_sign": {"agree": 2, "disagree": 0}, "on_each_pair's_order": {"agree": 1, "disagree": 0}, "mean_difference": 0.05, "mean_absolute_difference_as_percent_of_the_mean_size": 1.0, "mean_absolute_difference_in_changes_between_members_as_percent_of_their_mean_size": 5.8}, "rev-vdW-DF2 against r²SCAN+rVV10": {"on_each_member's_sign": {"agree": 2, "disagree": 0}, "on_each_pair's_order": {"agree": 1, "disagree": 0}, "mean_difference": -0.675, "mean_absolute_difference_as_percent_of_the_mean_size": 13.9, "mean_absolute_difference_in_changes_between_members_as_percent_of_their_mean_size": 27.5}, "RPBE against r²SCAN+rVV10": {"on_each_member's_sign": {"agree": 2, "disagree": 0}, "on_each_pair's_order": {"agree": 1, "disagree": 0}, "mean_difference": -1.12, "mean_absolute_difference_as_percent_of_the_mean_size": 23.1, "mean_absolute_difference_in_changes_between_members_as_percent_of_their_mean_size": 34.8}}}]}